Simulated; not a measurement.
{"formula": "SO2", "space_group": "Aea2", "property": "phonon spectrum", "method": {"name": "harmonic phonons by finite displacements in r²SCAN+rVV10", "program": "The DFT code for the forces and phonopy 4.13 for the dynamical matrices, with our own scripts for the force constants, their interpolation and the sums", "known_error": "In our tests of r²SCAN on insulators without moments, the highest optical frequency at Γ, without any longitudinal shift, was typically 1.3% from the measured one (91 crystals) and the entropy at 298 K 1.2% (62), with nine in ten within about 6 and 4%, but one soft polar mode was 30% too low. Those tests had phonopy's usual interpolation, and not this one, which hasn't been tested against measurement. It's least sure for the softest sound waves, which it can make too stiff or too soft, and so for the displacements, above all in layers, chains or molecules."}, "notes": ["The force constants are from frozen waves at 8 distinct wavevectors, on a superlattice that is at least 11 Å across. One further wave was calculated apart, and the interpolation doesn't use it.", "The LO–TO splitting is from Born charges and ε∞ found by perturbation theory with r²SCAN.", "The optical frequencies at Γ are without the shift of the longitudinal modes.", "The sums over the modes are given whether or not the crystal survives to each temperature, and leave out anharmonicity and thermal expansion.", "The low modes, which move whole molecules or free atoms against one another, weren't tested against measurement.", "An instability between the calculated wavevectors could be missed, as could a weak one to a uniform strain.", "The Debye temperature is that of a Debye spectrum with the same mean frequency, and can lie far from the usual one, which rests on the sound waves.", "Wavevectors q are in the reciprocal axes of the conventional cell.", "The remaining notes are on the crystal's structure and ground state.", "In a crystal of molecules, the gap in r²SCAN+rVV10 was typically 35 to 45% narrower than by G₀W₀ in our tests."], "caution": "Some of these results are doubtful; see the notes after them.", "values": {"has_imaginary_modes": false, "highest_frequency_cm-1": 1355, "optical_frequencies_at_gamma_cm-1": [72, 86, 90, 95, 117, 117, 165, 168, 174, 523, 523, 1147, 1155, 1297, 1316], "highest_longitudinal_frequency_at_gamma_cm-1": 1355, "frequencies_at_zone_boundary_cm-1": {"q = (0, 0, 1)": [34, 49, 64, 74, 77, 79, 103, 123, 132, 132, 138, 170, 522, 541, 1156, 1161, 1303, 1324], "q = (1/2, 0, 0)": [44, 44, 70, 70, 82, 82, 110, 110, 133, 133, 191, 191, 523, 523, 1151, 1151, 1326, 1326], "q = (1/2, 1/2, 1/2)": [54, 54, 66, 66, 96, 96, 113, 113, 128, 128, 158, 158, 528, 528, 1154, 1154, 1315, 1315], "q = (0, 1/2, 1/2)": [64, 64, 77, 77, 83, 83, 116, 116, 124, 124, 164, 164, 530, 530, 1155, 1155, 1317, 1317], "q = (1/2, 0, 1)": [66, 66, 69, 69, 96, 96, 111, 111, 130, 130, 142, 142, 532, 532, 1158, 1158, 1314, 1314]}, "dispersion_cm-1": {"(ζ, 0, 0)": {"ζ = 0": [0, 0, 0, 72, 90, 95, 100, 117, 119, 165, 168, 210, 523, 523, 1147, 1155, 1316, 1336], "ζ = 1/8*": [13, 19, 22, 70, 90, 95, 102, 117, 119, 161, 172, 209, 523, 523, 1148, 1155, 1317, 1336], "ζ = 1/4*": [25, 37, 44, 64, 87, 96, 107, 114, 118, 154, 177, 204, 523, 524, 1149, 1153, 1319, 1333], "ζ = 3/8*": [35, 50, 59, 65, 80, 93, 110, 111, 123, 144, 184, 198, 523, 524, 1150, 1152, 1323, 1330], "ζ = 1/2": [44, 44, 70, 70, 82, 82, 110, 110, 133, 133, 191, 191, 523, 523, 1151, 1151, 1326, 1326]}, "(0, ζ, 0)": {"ζ = 0": [0, 0, 0, 83, 86, 90, 95, 117, 127, 168, 174, 196, 523, 523, 1147, 1155, 1297, 1355], "ζ = 1/4*": [18, 37, 44, 80, 84, 97, 99, 119, 122, 160, 166, 188, 523, 526, 1149, 1155, 1298, 1350], "ζ = 1/2*": [31, 57, 73, 81, 92, 100, 101, 111, 121, 141, 148, 175, 523, 532, 1151, 1157, 1302, 1339], "ζ = 3/4*": [45, 60, 67, 68, 87, 98, 103, 117, 122, 133, 140, 170, 523, 538, 1154, 1159, 1303, 1328], "ζ = 1": [34, 49, 64, 74, 77, 79, 103, 123, 132, 132, 138, 170, 522, 541, 1156, 1161, 1303, 1324]}, "(0, 0, ζ)": {"ζ = 0": [0, 0, 0, 72, 86, 90, 95, 117, 117, 165, 168, 174, 523, 548, 1155, 1164, 1297, 1316], "ζ = 1/4*": [15, 19, 44, 80, 88, 89, 89, 114, 115, 163, 168, 169, 523, 547, 1155, 1164, 1300, 1314], "ζ = 1/2": [28, 43, 78, 79, 86, 86, 91, 108, 114, 151, 155, 167, 523, 545, 1156, 1162, 1309, 1310], "ζ = 3/4*": [32, 56, 68, 74, 80, 81, 105, 113, 125, 138, 146, 169, 523, 542, 1156, 1161, 1305, 1320], "ζ = 1": [34, 49, 64, 74, 77, 79, 103, 123, 132, 132, 138, 170, 522, 541, 1156, 1161, 1303, 1324]}}, "density_of_states": {"bin_width_cm-1": 100, "percent_of_modes": [33, 34, 0, 0, 0, 11, 0, 0, 0, 0, 0, 11, 0, 11]}, "mean_frequency_cm-1": 402, "mean_frequency_by_element_cm-1": {"S": 386, "O": 410}, "debye_temperature_of_the_mean_frequency_K": 771, "widest_gap_cm-1": 599, "branch_groups": [{"branches": 12, "range_cm-1": [0, 210], "kinetic_energy_percent": {"O": 65, "S": 35}}, {"branches": 2, "range_cm-1": [522, 548], "kinetic_energy_percent": {"O": 73, "S": 27}}, {"branches": 2, "range_cm-1": [1147, 1164], "kinetic_energy_percent": {"O": 77, "S": 23}}, {"branches": 2, "range_cm-1": [1297, 1355], "kinetic_energy_percent": {"O": 57, "S": 43}}], "zero_point_energy_meV_per_atom": 74.7, "vibrational_free_energy_meV_per_atom": {"50 K": 74, "100 K": 69, "200 K": 49, "298 K": 21, "600 K": -99, "1000 K": -311}, "vibrational_entropy_J_per_K_mol_atoms": {"50 K": 5.2, "100 K": 13.1, "200 K": 23.8, "298 K": 30.8, "600 K": 44.9, "1000 K": 56.5}, "isochoric_heat_capacity_J_per_K_mol_atoms": {"50 K": 8.8, "100 K": 13.8, "200 K": 16.8, "298 K": 18.4, "600 K": 21.8, "1000 K": 23.5}, "isochoric_specific_heat_at_298_K_J_per_g_K": 0.863, "mean_on_site_force_constant_N_per_m": {"S": 715, "O": 359}, "rms_displacement_along_one_axis_at_298_K_Å": {"S": 0.188, "O": 0.218}, "rms_displacement_along_one_axis_at_0_K_Å": {"S": 0.07, "O": 0.09}, "rms_displacement_by_axis_at_298_K_Å": {"S": {"a": 0.194, "b": 0.179, "c": 0.189}, "O": {"a": 0.197, "b": 0.214, "c": 0.242}}}, "measured": ["Measured: highest zone-centre phonon 1322 cm⁻¹ (infrared absorption)."], "structure": {"cell": {"a": 5.861, "b": 5.793, "c": 5.995}, "sites": [["S", "4a", 0, 0, 0], ["O", "8b", 0.1438, 0.1538, 0.127]], "relaxed_in": "r²SCAN+rVV10", "starting_structure": "a measured one from the Crystallography Open Database"}, "ground_state": {"method": "r²SCAN+rVV10", "program": "dft", "energy_above_hull_meV_per_atom": 0, "magnetic_order": "none"}, "notes_on_the_results": {"notes": ["For the interpolation, each force constant, apart from the dipoles' part, which is summed by Ewald's method, is shared among its pair's periodic images, with weights that fall as the seventh power of their distance, and the shares are then adjusted to meet Born and Huang's conditions of rotational invariance and zero stress. That leaves the modes at the superlattice's own wavevectors as they were calculated.", "Calculated apart, the lowest mode is 28 cm⁻¹ at q = (0, 0, 1/2), where the interpolation gives 26.", "The zone's boundary is listed only where a wave doubles the cell. The softest mode there has 59% of its kinetic energy on O and 41% on S. O moves furthest.", "The displacements are rough, since they rest on long waves that slide layers, chains or molecules past one another.", "The dispersion's lines are in the reciprocal axes of the conventional cell, and run from Γ up to the wave that doubles the primitive cell. A point with * is interpolated, which is least sure for the lowest branches, and can make a real mode imaginary, or an imaginary one real. At ζ = 0 the longitudinal modes have their shift for that direction.", "The remaining notes are on the crystal's structure and ground state.", "Its volume ends 8% smaller than in the measured structure from which it began. The calculation leaves out thermal and zero-point expansion."]}, "run_times": {"this_property": ["r²SCAN+rVV10 single point, 12 runs (6 atoms): from 12 s to 26 s (both of those: 256 k-points) on 4 vCPUs (Intel Xeon), summing to 3.0 min.", "r²SCAN+rVV10 single point, 56 runs: from 6 s (12 atoms, 128 k-points) to 26 s (24 atoms, 64 k-points) on 16 vCPUs, summing to 12 min.", "r²SCAN DFPT permittivity and Born charges with their ground state (6 atoms, 96 k-points, further k-points of its own for the field's response): 12 s on 4 vCPUs (Intel Xeon).", "phonopy, phonon spectrum and thermal properties from given force constants (6 atoms): 3 s on 4 vCPUs (AMD EPYC).", "phonopy, phonon spectrum and thermal properties from given force constants (6 atoms): 4 s on 1 vCPU (Intel Xeon).", "phonopy, phonon density of states from given force constants (6 atoms): 2 s on 1 vCPU (Intel Xeon).", "phonopy, phonon dispersion from given force constants (6 atoms): 1 s on 1 vCPU (Intel Xeon).", "Together these used 3.5 vCPU-hours."]}}